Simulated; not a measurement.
{"formula": "K2OsO2Cl4", "space_group": "I4/mmm", "property": "electronic permittivity and Born charges", "method": {"name": "HSE06 perturbation theory, with the ions held, on the structure from r²SCAN", "program": "dft", "known_error": "In our tests of HSE06 on 19 crystals without moments, the electronic permittivity was typically 2% from the measured one, and at worst 35% too low."}, "notes": ["The indices and the reflectance, at normal incidence, hold well below the gap and above the vibrations, and the polarisability is by Clausius and Mossotti's relation. A single permittivity is a mean over directions, and the single index and the reflectance follow from the mean electronic permittivity. The principal indices are listed lowest first, and the birefringence is their spread.", "Tensors have x along a and y in the plane of a and b, and a Born tensor is that of the atom at its site's listed position, with a row for each direction of the field.", "The values leave out spin–orbit coupling.", "The remaining notes are on the crystal's structure and ground state.", "The gap in r²SCAN is typically 20 to 30% too narrow, by our tests."], "caution": "Some of these results are doubtful; see the notes after them.", "structure": {"cell": {"a": 7.043, "c": 8.599}, "sites": [["K", "4d", 0, 0.5, 0.25], ["Os", "2a", 0, 0, 0], ["O", "4e", 0, 0, 0.2016], ["Cl", "8h", 0.2411, 0.2411, 0]], "relaxed_in": "r²SCAN", "starting_structure": "a measured one from the Crystallography Open Database"}, "values": {"electronic_permittivity": 2.83, "refractive_index": 1.68, "principal_refractive_indices": [1.623, 1.711, 1.711], "birefringence": 0.088, "reflectance_below_the_gap": 0.065, "electronic_polarisability_Å3_per_formula_unit": 19.3, "electronic_permittivity_tensor": [[2.93, 0, 0], [0, 2.93, 0], [0, 0, 2.63]], "born_charges_e": [{"site": "K", "mean": 1.21, "tensor": [[1.18, 0, 0], [0, 1.18, 0], [0, 0, 1.26]]}, {"site": "Os", "mean": 3.5, "tensor": [[3.53, 0, 0], [0, 3.53, 0], [0, 0, 3.43]]}, {"site": "O", "mean": -1.27, "tensor": [[-0.9, 0, 0], [0, -0.9, 0], [0, 0, -2.03]]}, {"site": "Cl", "mean": -0.84, "tensor": [[-1.02, -0.52, 0], [-0.52, -1.02, 0], [0, 0, -0.47]]}]}, "measured": ["Measured: refractive index 1.757 (tetragonal, single crystal, at 589.3 nm, in the basal plane)."], "ground_state": {"method": "r²SCAN", "program": "dft", "energy_above_hull_meV_per_atom": 14, "magnetic_order": "none"}, "notes_on_the_results": {"notes": ["The structure's stability wasn't tested in HSE06. In r²SCAN a vibration at Γ is imaginary, at 37i cm⁻¹."]}, "run_times": {"this_property": ["HSE06 single point (9 atoms, 3×3×3 k-mesh): 7 s on 16 vCPUs (AMD EPYC).", "HSE06 DFPT permittivity and Born charges with their ground state (9 atoms, 3×3×3 k-mesh, further k-points of its own for the field's response): 32 s on 16 vCPUs (AMD EPYC).", "Together these used 10 vCPU-minutes."]}}